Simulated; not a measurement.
{"formula": "SrAgPaS4", "space_group": "Imma", "property": "orbital make-up of the electronic states", "method": {"name": "r²SCAN+rVV10, with Löwdin's projections of the states", "program": "our DFT code", "known_error": "In our tests on 61 crystals, our DFT code and VASP agreed within 0.05 eV on a centre and 1 point on a share nine times in ten, but another choice of orbitals often changes a share by 10 to 60% of itself, and typically moves a centre by 0.1 eV, or by 0.3 for an early metal's d and 0.7 for a metal's p."}, "notes": ["Our DFT code projects the states on free atoms' orbitals, made orthogonal by Löwdin's method, and our own script averages over energy, so counts and shares are approximate.", "A shell's centre is the mean energy of the middle 80% of its filled states, over all its element's atoms, and its marks are the means around their 10% and 90% points. Its count includes its share of the bonds, so a formally empty shell has one too.", "Energies are from the valence-band top, and states are counted down to −12 eV, or −17 for Pa 6d and S 3p. A shell may have gaps between its marks, so its centre is a mean and needn't be a level. Weight in a distant band can pull a mark far out, and the centre too.", "In reality the 5f states of Pa are much changed by spin–orbit coupling and by correlation, which are left out, so their figures are only a rough guide.", "The shares of the highest filled and the lowest empty state are means over any states that are degenerate with them. Those within 0.3 eV can differ, since a flatter band nearby can outweigh that state.", "The rest of the states lies in shells that aren't named, such as most elements' outer s, or in no orbital, as between the atoms. Most metals' empty p shells aren't projected on, so their neighbours' counts and shares take in part of that weight.", "The empty d shell of Sr is projected on for the shares, and not for the counts.", "The d shells of Sr and Pa are wide enough to take in part of the neighbours' states, so their weight in the filled states can be too high.", "The remaining notes are on the crystal's structure and ground state.", "Few compounds of Pa have been made, so a missing competing phase is likelier than usual.", "r²SCAN+rVV10 puts Cu's and Ag's filled d levels too high, so such a compound's gap is typically 0.6 to 1.1 eV too narrow, and can close.", "With spin–orbit coupling a gap in r²SCAN+rVV10 is usually too narrow, so it needn't be nearer the real one than the gap without."], "values": {"filled_shells": {"Ag 4d": {"electrons_per_atom": 9.8, "centre_eV": -3.4, "lower_mark_eV": -4.3, "upper_mark_eV": -1.6}, "Pa 6d": {"electrons_per_atom": 2.7, "centre_eV": null, "lower_mark_eV": null, "upper_mark_eV": -2.1}, "Pa 5f": {"electrons_per_atom": 1.7, "centre_eV": -1.91, "lower_mark_eV": -3.5, "upper_mark_eV": -0.8}, "S 3p": {"electrons_per_atom": 4.7, "centre_eV": -2.72, "lower_mark_eV": -4.3, "upper_mark_eV": -1.0}}, "shares_within_0.3_eV_of_the_valence_band_top_percent": {"S 3p": 67, "Ag 4d": 22, "Pa 5f": 7, "Sr 4d": 2, "Pa 6d": 1, "the rest": 1}, "shares_within_0.3_eV_of_the_conduction_band_bottom_percent": {"Pa 5f": 94, "S 3p": 2, "Pa 6d": 1, "Sr 4d": 1, "the rest": 2}, "shares_of_the_highest_filled_state_percent": {"S 3p": 74, "Ag 4d": 23, "Sr 4d": 2, "the rest": 1}, "shares_of_the_lowest_empty_state_percent": {"Pa 5f": 97, "Sr 4d": 1, "the rest": 1}}, "structure": {"cell": {"a": 8.576, "b": 9.131, "c": 8.717}, "sites": [["Ag", "4a", 0, 0, 0], ["Sr", "4e", 0, 0.25, 0.6685], ["Pa", "4c", 0.25, 0.25, 0.25], ["S", "8h", 0, 0.071, 0.2969], ["S", "8i", 0.195, 0.25, 0.9615]], "relaxed_in": "r²SCAN+rVV10", "starting_structure": "a calculated one from the Alexandria database"}, "ground_state": {"method": "r²SCAN+rVV10", "program": "our DFT code", "energy_above_hull_meV_per_atom": 27, "magnetic_order": "none"}, "notes_on_the_results": {"notes": ["Part of Pa 6d lies far down, among the s bands, which pull its lower mark down to −12.6 eV, and can pull its centre too, which comes out at −5.09 eV, so neither is given as a value."]}, "run_times": {"this_property": ["Our DFT code, r²SCAN+rVV10 single point with density of states, 2 runs (14 atoms, 5×5×5 k-mesh, 9×9×9 k-mesh for the density of states): 45 to 52 s each on 16 vCPUs (Intel Xeon).", "Of these, the runs added for the analysis of the shells (methods run: r²SCAN+rVV10) used 12 vCPU-minutes.", "Of these, the runs added for the analysis of the band edges (methods run: r²SCAN+rVV10) used 14 vCPU-minutes.", "A calculation may also rest on runs that weren't added for it."]}}